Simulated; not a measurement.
{"formula": "Ba8PtGa2", "space_group": "C2/m", "property": "orbital make-up of the electronic states", "method": {"name": "r²SCAN, with Löwdin's projections of the states", "program": "our DFT code", "known_error": "In our tests on 61 crystals, our DFT code and VASP agreed within 0.05 eV on a centre and 1 point on a share nine times in ten, but another choice of orbitals often changes a share by 10 to 60% of itself, and typically moves a centre by 0.1 eV, or by 0.3 for an early metal's d and 0.7 for a metal's p."}, "notes": ["Our DFT code projects the states on free atoms' orbitals, made orthogonal by Löwdin's method, and our own script averages over energy, so counts and shares are approximate.", "A shell's centre is the mean energy of the middle 80% of its filled states, over all its element's atoms, and its marks are the means around their 10% and 90% points. Its count includes its share of the bonds, so a formally empty shell has one too.", "Energies are from the Fermi level, and states are counted down to −12 eV, or −17 for Ba 5p, Ga 4s and Ga 4p. A shell may have gaps between its marks, so its centre is a mean and needn't be a level. Weight in a distant band can pull a mark far out, and the centre too.", "Densities of states are of both spins, and are converged to about 5%, except beside narrow peaks and in dips. Those at the Fermi level are averaged over about 0.1 eV, so beside a steep edge they take in its tail.", "The rest of the states lies in shells that aren't named, such as most elements' outer s, or in no orbital, as between the atoms. Most metals' empty p shells aren't projected on, so their neighbours' counts and shares take in part of that weight.", "The empty d shell of Ba is projected on for the shares, and not for the counts.", "The d shell of Ba is wide enough to take in part of the neighbours' states, so its weight at the Fermi level can be too high.", "These states are calculated without spin–orbit coupling, which would split Ba 5p and Pt 5d."], "caution": "The crystal's structure or ground state is in some doubt; see the notes after the results.", "values": {"filled_shells": {"Ba 5p": {"electrons_per_atom": 6.0, "centre_eV": -14.33, "lower_mark_eV": -14.7, "upper_mark_eV": -13.9}, "Pt 5d": {"electrons_per_atom": 9.5, "centre_eV": -2.6, "lower_mark_eV": -2.7, "upper_mark_eV": -2.5}, "Ga 4s": {"electrons_per_atom": 1.7, "centre_eV": -5.34, "lower_mark_eV": -5.5, "upper_mark_eV": -4.6}, "Ga 4p": {"electrons_per_atom": 3.5, "centre_eV": -0.73, "lower_mark_eV": -2.8, "upper_mark_eV": -0.2}}, "states_at_the_fermi_level_per_eV_per_atom": 0.58, "mean_states_per_eV_per_atom_in_ranges_from_the_fermi_level": {"−1.5 to 0 eV": 0.92, "−0.3 to 0 eV": 0.96, "0 to 0.3 eV": 0.64, "0 to 1.5 eV": 1.02}, "shares_at_the_fermi_level_percent": {"Ba 5d": 61, "Ga 4p": 23, "Pt 5d": 1, "the rest": 14}, "states_at_the_fermi_level_per_eV_per_atom_of_its_element": {"Ba 5d": 0.49, "Pt 5d": 0.083, "Ga 4s": 0.011, "Ga 4p": 0.74}}, "structure": {"cell": {"a": 21.134, "b": 5.633, "c": 7.937, "beta": 103.24}, "sites": [["Ba", "4i", 0.0916, 0, 0.4171], ["Ba", "4i", 0.1575, 0, 0.9638], ["Ba", "4i", 0.2826, 0, 0.6868], ["Ba", "4i", 0.4642, 0, 0.1917], ["Pt", "2a", 0, 0, 0], ["Ga", "4i", 0.3127, 0, 0.2808]], "relaxed_in": "r²SCAN", "starting_structure": "a calculated one from the Alexandria database"}, "ground_state": {"method": "r²SCAN", "program": "our DFT code", "energy_above_hull_meV_per_atom": 62, "magnetic_order": "antiferromagnetic"}, "notes_on_the_results": {"notes": ["Within 1.5 eV of the Fermi level the density of states, per eV and atom and averaged over about 0.1 eV, is highest (1.62) at the upper end of that range. Within 1.5 eV of the Fermi level it is lowest (0.38) at the lower end of that range.", "The remaining notes are on the crystal's structure and ground state.", "Only some starts reach its moments, and DFT often gives such a metal moments that the real one lacks, so this one's may not be real."]}, "run_times": {"this_property": ["Our DFT code, r²SCAN single point with density of states, 2 runs (22 atoms, 7×7×7 k-mesh, 12×12×12 k-mesh for the density of states, spin-polarised): 34 to 42 min each on 32 vCPUs (Intel Xeon).", "Of these, the runs added for the analysis of the shells (methods run: r²SCAN) used 18 vCPU-hours.", "Of these, the runs added for the analysis of the Fermi level (methods run: r²SCAN) used 23 vCPU-hours.", "A calculation may also rest on runs that weren't added for it."]}}